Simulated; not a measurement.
{"film": "amorphous In–Ga oxide (In:Ga = 1:1)", "defect": "one added H", "method": "Plane-wave PAW DFT in VASP 6.6.1, with the potentials In_d, Ga_d_GW, Zn, O and H, at 450 eV, in a periodic amorphous cell of about 72 metal atoms, made self-consistent at the one k-point (¼, ¼, ¼). Each run begins with a rough one in PBEsol, which in a charged cell gives a BRMIX warning, as it starts from neutral atoms. Every run is a single point at a structure that r²SCAN relaxed in our DFT code, in a cell that a learned potential had quenched. A defect's structure is a minimum from a search about one site. It needn't be the lowest there, nor its charge the stable one. The cell has one defect for about 100 O, and a uniform background cancels any charge. Its O are matched to the perfect film's by the least movement, which also names any vacant site, and a distance from the defect is from the nearest of that site and its H. r²SCAN and LAK are meta-GGAs, and HSE06 is a screened hybrid. A shift is a core electron's binding energy, as XPS sees it, less its element's mean in the perfect cell. An initial-state shift has no hole, and is that of the depth of r²SCAN's 1s level, for the metals too. A shift with the hole comes from the cost in total energy of taking an electron from one atom's O 1s, In 3d, Ga 2p or Zn 2p shell and out of the cell, while the valence electrons relax, without spin, and the atoms and the other core electrons are held. That cost less the 1s level's depth is set against its mean over eight O, or two atoms of that metal, drawn at random from the perfect cell, and the difference is added to the initial-state shift. A defect's cell is aligned with the perfect one on the levels of the half of the atoms that lie furthest from the defect. The atoms described are any hydroxyl's O, the nearest metal to any H on metal and, where electrons are trapped, the nearby metal or pair of metals whose spheres gain most s electrons in r²SCAN. Beside an H, those must also match the metals that hold the electrons in our DFT code. If that leaves no O or no metal, the most changed one is added, which is that within 4 Å whose 1s level the defect moves most, up or down. In, Ga and Zn count as bonded to O within 2.65, 2.35 and 2.5 Å, and to H within 2.45, 2.2 and 2.25, and H to O within 1.3.", "film's_making": "The film is modelled by 8 cubic, periodic and stoichiometric cells of 180 atoms, with no surface and no hydrogen of their own. A learned potential cooled each from a melt, at 10 K/ps from 1,900 to 700 K, at no pressure. r²SCAN relaxed the cells to zero pressure, though a cube keeps a shear stress of about 1 GPa, and aged them: it put a vacancy (neutral, and +2) or a proton at each O, or a hydride beside each metal atom, relaxed, undid that and relaxed again, and kept any form that was over 0.04 eV lower with no O–O or metal–metal bond. A wider search can still find lower ones. A sputtered or ALD film isn't made so, and its structure may differ.", "known_errors": "An initial-state shift can have the wrong sign beside a defect: in our first 450 or so defects, r²SCAN's hole added 0.4 to 1.0 eV at a hydroxyl, and took 0.3 to 1.0 eV from a metal with trapped electrons, 0.2 ± 0.1 from a hydride's metal and 0.1 ± 0.2 from an O beside a vacancy. Beside a charged defect that was alone, with no free carriers, the shifts would be roughly 0.2 eV higher for each positive charge and lower for each negative one, which can be 100% of them, and that isn't added. The few drawn atoms leave the zero of the shifts with a hole unsure by about 0.04 eV, or 8% of a shift of 0.5 eV. In five defects' cells, a cutoff of 600 eV or four k-points moved r²SCAN's shifts by at most 0.01 eV, or 2% of their mean size. Between gases, such shifts were within about 5% of those of PySCF with all electrons, though each metal had only two or three gases. No larger cell was tried, and no second code has repeated a film.", "lab_check": "Against hydroxyls' measured O 1s shifts in eight crystalline hydroxides and oxyhydroxides, r²SCAN's were 14% (0.16 eV) off on average, mostly too small, which passes our bar of 25%. LAK's and HSE06's were 12% off. In amorphous InGaZnO₄, ZnGa₂O₄ and ZnAl₂O₄, seven separations of O 1s from a metal's line, less the same in that metal's own oxide, were 92% (0.23 eV) off in r²SCAN, which misses that bar, though the sources themselves scatter by 0.1 to 0.3 eV. The shifts of metal–metal bonds in GaSe and InSe had the right sign and were 33% too small, but are too few for a test. No shift at a vacancy or a hydride was checked.", "series": "XPS shifts: added H atoms in amorphous In–Ga oxide (In:Ga = 1:1)", "cell": {"name": "cell 7, site 74", "atoms_with_no_defect": "In36 Ga36 O108", "side_Å": 13.26, "film's_density_g/cm³": 6.02}, "charge": "+1", "hydrogen_is": "a hydroxyl", "atoms_within_4_Å_of_the_defect_or_described_below,_by_their_numbers_in_this_cell,_xyz_in_Å": "H 180: 0.00 0.00 0.00; O 97: 0.74 0.58 -0.25; O 75: -1.75 0.22 0.38; O 124: 0.25 -1.47 -2.04; In 21: -1.34 2.25 0.48; In 31: 1.71 0.04 -2.05; In 32: 1.83 1.85 1.03; Ga 58: -2.25 -1.05 1.63; O 160: -0.04 2.08 2.15; O 122: 1.42 -3.01 0.07; O 88: -1.72 -2.68 1.00; O 154: 2.16 0.49 2.58; O 74: -2.20 2.15 -1.53; Ga 36: -1.48 -1.70 -2.61; O 177: 0.22 3.49 -0.36; In 6: -3.43 0.32 -0.87; O 162: 2.65 2.16 -0.96; In 20: 0.21 0.41 3.58; O 137: 0.98 1.72 -3.03; Ga 43: 1.19 -3.03 -1.76; O 91: -1.70 -0.59 3.28; Ga 39: 1.32 3.14 -1.85; O 175: -1.96 -0.09 -3.36; O 165: -3.08 -1.86 -1.69", "atoms": [{"line": "O 1s of atom 97", "is": "a hydroxyl's O", "neighbours_(and_how_many_O_each_metal_has)": "In at 2.11 Å (5 O), In at 2.12 Å (6 O); H at 0.973 Å", "from_the_defect_Å": 0.97, "in_the_perfect_film": "In at 2.01 Å (5 O), In at 2.04 Å (5 O), In at 2.22 Å (6 O)", "moved_from_there_Å": 0.38, "initial-state_shift_in_r²SCAN_eV": 0.47, "of_which_the_change_from_the_perfect_film_eV": 1.23, "shift_with_the_hole_eV": {"r²SCAN": 1.15, "LAK": 1.28, "HSE06": 1.17}}, {"line": "In 3d of atom 21", "is": "the most changed metal within 4 Å", "neighbours": "O at 2.07, 2.07, 2.13, 2.17 and 2.18 Å; nearest metal Ga at 3.14 Å", "from_the_defect_Å": 2.66, "in_the_perfect_film": "O at 2.03, 2.16, 2.16, 2.18, 2.22 and 2.23 Å; nearest metal In at 3.12 Å", "moved_from_there_Å": 0.22, "initial-state_shift_in_r²SCAN_eV": 0.35, "of_which_the_change_from_the_perfect_film_eV": 0.6, "shift_with_the_hole_eV": {"r²SCAN": 0.34, "LAK": 0.37, "HSE06": 0.35}}], "other_atoms_within_4_Å": {"columns": "the atom (and its neighbours), its distance from the defect in Å, its initial-state shift in r²SCAN, and the change in that from the perfect film, in eV", "rows": ["O 75 (In2Ga) 1.80 0.29 0.56", "O 124 (InGa2) 2.53 0.46 0.09", "In 31 (6 O, was 5 O) 2.67 0.30 0.25", "In 32 (5 O) 2.80 0.27 0.36", "Ga 58 (4 O) 2.97 -0.02 0.26", "O 160 (In4) 2.99 0.65 0.32", "O 122 (InGa2) 3.33 0.21 0.06", "O 88 (In2Ga) 3.34 -0.04 0.12", "O 154 (In2Ga) 3.40 -0.05 0.19", "O 74 (In3Ga) 3.43 0.40 0.11", "Ga 36 (4 O) 3.45 0.01 0.01", "O 177 (InGa2) 3.51 0.95 0.30", "In 6 (6 O) 3.55 0.34 0.14", "O 162 (In2Ga2) 3.55 0.32 0.13", "In 20 (5 O) 3.61 0.46 0.09", "O 137 (In3Ga) 3.62 0.81 0.17", "Ga 43 (4 O) 3.70 0.04 0.05", "O 91 (In2Ga) 3.75 0.52 0.12", "Ga 39 (4 O) 3.88 0.56 0.09", "O 175 (InGa2) 3.89 0.46 0.06", "O 165 (In3Ga) 3.98 0.44 0.07"]}, "initial-state_shifts_in_r²SCAN_of_the_cell's_107_O_other_than_a_hydroxyl's": {"mean_change_from_the_perfect_film_of_the_13_within_4_Å_eV": 0.18, "greatest_eV": {"here": 1.18, "at_the_same_sites_in_the_perfect_film": 1.08}, "number_over_+0.8_eV": {"here": 3, "at_the_same_sites_in_the_perfect_film": 2}}, "rough_addition_to_the_shifts_beside_the_defect_if_it_were_alone,_with_no_background_or_free_carriers,_as_a_point_charge_in_the_film's_calculated_static_permittivity_eV": 0.2, "mean_seconds_for_one_hole_on_16_vCPUs,_with_the_last_two_starting_from_r²SCAN's_orbitals": {"the start in PBEsol": 290, "r²SCAN": 440, "LAK": 668, "HSE06": 3130}, "run_times": ["r²SCAN ground state, with core levels and field gradients, in VASP, 2 runs (180 to 181 atoms): 663 to 847 s each on 16 vCPUs (AMD EPYC).", "single points with a core hole in r²SCAN, then LAK, then HSE06, in VASP, 2 runs (181 atoms): 3,744 to 5,313 s each on 16 vCPUs (AMD EPYC).", "LAK ground state, with core levels and field gradients, in VASP (181 atoms): 681 s on 16 vCPUs (AMD EPYC).", "HSE06 ground state, with core levels and field gradients, in VASP (181 atoms): 4,022 s on 16 vCPUs (AMD EPYC)."]}